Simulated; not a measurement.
{"formula": "LaPt3Ge", "space_group": "P4mm", "property": "optical response and colour of a metal", "method": {"name": "r²SCAN", "program": "dft", "known_error": "In our tests on 21 metals, its reflectance near 633 nm missed the measured one by 4 percentage points in the median, but by 19 to 28 in copper, TiN and AuAl₂, and in an earlier test by 38 in VN."}, "notes": ["The spectrum is that of independent particles, without local fields or spin–orbit coupling. The free electrons' damping isn't calculated, but taken as 0.1 eV. The transitions between bands are smeared by 0.1 eV, and their lifetimes, which would smooth peaks and dips, are left out.", "A reflectance is a flat surface's at normal incidence, and the colour is that of its mirror reflection in daylight. They and ε are means over polarisations. The film is free-standing and has that mean ε, and the sunlight is AM1.5G. The sphere is far smaller than the wavelength, and a value for a range is a mean over photon energy.", "r²SCAN misplaces the f levels of La, so the transitions from or to them are unreliable.", "The lowest plasmon is taken as the first energy at which ε₁ rises through zero with an ε₂ under 2, or under 5 if that zero is sharp. The strongest peak of energy loss can lie far higher. Over 8 eV ε₁ often grazes zero, so the plasmon can be many eV wide, and another zero could have counted. Its energy hasn't been tested against measurement."], "structure": {"cell": {"a": 4.148, "c": 5.624}, "sites": [["La", "1a", 0, 0, 0], ["Pt", "1b", 0.5, 0.5, 0.1359], ["Pt", "2c", 0.5, 0, 0.4722], ["Ge", "1b", 0.5, 0.5, 0.7112]], "relaxed_in": "r²SCAN", "starting_structure": "a guess, made by putting other elements into another crystal's structure, and relaxing or resizing it with learned potentials"}, "values": {"unscreened_plasma_energy_of_free_electrons_eV": 4.42, "least_unscreened_plasma_energy_over_polarisations_eV": 3.98, "polarisation_of_plasmon_and_onset": "along c", "lowest_plasmon_eV": 12.89, "interband_onset_eV": null, "reflectance_percent": {"450 nm": 49, "550 nm": 52, "633 nm": 58, "650 nm": 59}, "permittivity_at_633_nm": {"ε1": -6.6, "ε2": 19}, "interband_ε2": {"0.5 eV": 26, "0.75 eV": 30, "1 eV": 37, "1.25 eV": 35, "1.5 eV": 35, "2 eV": 17, "3 eV": 13, "5 eV": 7.6}, "plasmonic_quality_−ε1/ε2_at_633_nm": 0.35, "colour_CIELAB": {"L*": 78, "a*": 3, "b*": 3, "C*": 4}, "sunlight_absorbed_by_an_opaque_piece_percent": 41, "daylight_through_a_10_nm_film_percent": 27, "width_of_hyperbolic_range_eV": 0.0, "absorption_of_a_small_sphere_in_water_um2_per_um3": {"400 to 700 nm": 17, "700 to 1350 nm": 4.4}, "mean_interband_ε2_from_800_to_2500_nm": 33}, "ground_state": {"method": "r²SCAN", "program": "dft", "energy_above_hull_meV_per_atom": 0, "magnetic_order": "none"}, "notes_on_the_results": {"notes": ["The free electrons' plasma energy is 4.42 eV (4.0 across c and 5.2 along c). The plasmon is given for light polarised along c, where the crystal conducts best. That polarisation's ε₁ first rises through zero at 1.94 eV, but with an ε₂ of 11 that is too damped to count as a plasmon. The lowest zero that is sharp, or has little loss, is the plasmon at 12.89 eV.", "Up to 8 eV, the mean ε₂ of the transitions between bands has a local peak of 37 at 1.0 eV. For light polarised along c, the ε₂ of the transitions between bands is already over 1 at 0.3 eV, the lowest energy that is looked at, so no onset is given. A clear window, in which it stays under 1 just above the plasmon, is looked for only where the plasmon lies under 5 eV.", "At 633 nm, by axis, ε is −10 + 23i across c and 0.41 + 11i along c. Depending on the polarisation, it reflects 65% across c and 43% along c, a contrast of 23 points by the unrounded values.", "The absorption of a small sphere of it in water has no strong, clear peak between 0.5 and 5 eV, but rises to 62 μm² per μm³ by 5 eV. The sphere's plasmon needs ε₁ near −3.5 and a small ε₂.", "From 1.95 eV to 3.43 eV, ε₁ is negative for one polarisation and positive for another, and that is the widest of several such stretches. But to count as hyperbolic it has to be larger in size than ε₂ in both, and no such range is 0.05 eV wide. Within that stretch it comes nearest at 2.20 eV, where ε is −4.9 + 17i across c and 3.4 + 12i along c."]}, "run_times": {"this_property": ["r²SCAN single point with independent-particle optics (5 atoms, 640 k-points, 320-point k-mesh for the optics, 97 bands, k·p interpolation between the k-points): 59 s on 4 vCPUs (AMD EPYC)."]}}